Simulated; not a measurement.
{"formula": "MoCr", "space_group": "Imma", "property": "electric field gradients and quadrupole couplings", "method": {"name": "r²SCAN", "program": "dft", "known_error": "In our tests on 74 crystals, none a known magnet or with a U, 83 quadrupole couplings lay typically 10% from the measured ones, but small ones can be far off, and in four salts with nearly degenerate d orbitals Fe's Mössbauer splittings were mostly 1.6 to 3 times too large."}, "notes": ["The gradients are for atoms at rest. Vzz is the tensor's principal value of largest size. A coupling is the size of eQVzz/h, for the isotope's tabulated quadrupole moment Q (Stone, IAEA, INDC(NDS)-0833, 2021).", "The gradients are those of the magnetic state, whose order, uneven filling of the orbitals or slight distortion can give a site a gradient or an asymmetry that the structure's symmetry forbids. Where it makes a site's atoms differ, the largest is given. An NQR line leaves out the hyperfine field of that order, which would split it.", "The remaining notes are on the crystal's structure and ground state.", "r²SCAN puts the magnetic metals Cr, Fe and Co too low in energy beside many of their compounds, so one that has been made can seem unstable, most of all where that element is among its competing phases.", "r²SCAN can give a metal moments that are too large, or that the real one lacks, and can choose the wrong order."], "caution": "Some of these results are doubtful; see the notes after them.", "structure": {"cell": {"a": 3.057, "b": 4.281, "c": 8.612}, "sites": [["Mo", "4e", 0, 0.25, 0.1268], ["Cr", "4e", 0, 0.25, 0.6226]], "relaxed_in": "r²SCAN", "starting_structure": "a calculated one from the Alexandria database"}, "values": {"sites": {"Mo": {"Vzz_1e21_V_per_m2": 1.76, "asymmetry": 0.82, "isotope": "95Mo", "quadrupole_coupling_size_MHz": 0.935, "highest_NQR_line_MHz": 0.255}, "Cr": {"Vzz_1e21_V_per_m2": 1.16, "asymmetry": 0.86, "Vzz_axis": "along a", "isotope": "53Cr", "quadrupole_coupling_size_MHz": 4.2, "highest_NQR_line_MHz": 2.34}}}, "ground_state": {"method": "r²SCAN", "program": "dft", "energy_above_hull_meV_per_atom": 161, "magnetic_order": "antiferromagnetic"}, "notes_on_the_results": {"notes": ["By Löwdin's projections, Cr's d orbitals hold 5.08 electrons, and dxy + dx²−y² − (dxz + dyz)/2 − dz² is +0.03, with z along the axis of Vzz. These counts move charge from anions to cations, so they compare only between sites with like neighbours, and to about 0.03 electron. A positive imbalance makes Vzz more positive, but uneven p orbitals, which aren't counted, often outweigh it.", "At Mo, a coarser mesh of k-points may change the gradient by up to a quarter, or by 0.04 × 10²¹ V/m² where it is small.", "Where the asymmetry is near 1, Vzz's sign and axis say little.", "The remaining notes are on the crystal's structure and ground state.", "Another structure of this formula, one from the Materials Project in space group Cmmm, lies 33 meV per atom below the crystal."]}, "run_times": {"this_property": ["r²SCAN single point with electric field gradients, 2 runs (8 atoms, spin-polarised): 44 s (1,650 k-points) and 58 s (3,458 k-points) on 16 vCPUs (Intel Xeon).", "r²SCAN single point (8 atoms, 792 k-points, spin-polarised): 35 s on 16 vCPUs (Intel Xeon).", "Together these used 37 vCPU-minutes."]}}